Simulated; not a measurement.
{"formula": "Cu2NiGe", "space_group": "I4/mmm", "property": "orbital make-up of the electronic states", "method": {"name": "r²SCAN, with Löwdin's projections of the states", "program": "our DFT code", "known_error": "In our tests on 61 crystals, our DFT code and VASP agreed within 0.05 eV on a centre and 1 point on a share nine times in ten, but another choice of orbitals often changes a share by 10 to 60% of itself, and typically moves a centre by 0.1 eV, or by 0.3 for an early metal's d and 0.7 for a metal's p."}, "notes": ["Our DFT code projects the states on free atoms' orbitals, made orthogonal by Löwdin's method, and our own script averages over energy, so counts and shares are approximate.", "A shell's centre is the mean energy of the middle 80% of its filled states, over all its element's atoms, and its marks are the means around their 10% and 90% points. Its count includes its share of the bonds, so a formally empty shell has one too.", "Energies are from the Fermi level, and states are counted down to −12 eV, or −17 for Ge 4s and Ge 4p. A shell may have gaps between its marks, so its centre is a mean and needn't be a level. Weight in a distant band can pull a mark far out, and the centre too.", "Densities of states are of both spins, and are converged to about 5%, except beside narrow peaks and in dips. Those at the Fermi level are averaged over about 0.1 eV, so beside a steep edge they take in its tail.", "The rest of the states lies in shells that aren't named, such as most elements' outer s, or in no orbital, as between the atoms. Most metals' empty p shells aren't projected on, so their neighbours' counts and shares take in part of that weight."], "structure": {"cell": {"a": 3.508, "c": 7.697}, "sites": [["Cu", "4d", 0, 0.5, 0.25], ["Ni", "2a", 0, 0, 0], ["Ge", "2b", 0, 0, 0.5]], "relaxed_in": "r²SCAN", "starting_structure": "a calculated one from the Alexandria database"}, "values": {"filled_shells": {"Cu 3d": {"electrons_per_atom": 9.7, "centre_eV": -3.32, "lower_mark_eV": -4.7, "upper_mark_eV": -1.8}, "Ni 3d": {"electrons_per_atom": 9.0, "centre_eV": -1.79, "lower_mark_eV": -3.9, "upper_mark_eV": -0.8}, "Ge 4s": {"electrons_per_atom": 1.5, "centre_eV": -9.49, "lower_mark_eV": -11.6, "upper_mark_eV": -2.6}, "Ge 4p": {"electrons_per_atom": 3.2, "centre_eV": -4.61, "lower_mark_eV": -7.2, "upper_mark_eV": -1.1}}, "states_at_the_fermi_level_per_eV_per_atom": 0.34, "mean_states_per_eV_per_atom_in_ranges_from_the_fermi_level": {"−1.5 to 0 eV": 1.18, "−0.3 to 0 eV": 0.4, "0 to 0.3 eV": 0.29, "0 to 1.5 eV": 0.29}, "shares_at_the_fermi_level_percent": {"Ni 3d": 30, "Ge 4p": 25, "Cu 3d": 15, "Ge 4s": 5, "the rest": 25}, "states_at_the_fermi_level_per_eV_per_atom_of_its_element": {"Cu 3d": 0.1, "Ni 3d": 0.42, "Ge 4s": 0.071, "Ge 4p": 0.34}}, "ground_state": {"method": "r²SCAN", "program": "our DFT code", "energy_above_hull_meV_per_atom": 84, "magnetic_order": "none"}, "notes_on_the_results": {"notes": ["Within 1.5 eV of the Fermi level the density of states, per eV and atom and averaged over about 0.1 eV, is highest (2.56) at −1.40 eV. It stays above half of that from −1.63 to −0.93 eV, which reaches beyond those 1.5 eV. Within 1.5 eV of the Fermi level it is lowest (0.23) at +0.65 eV."]}, "run_times": {"this_property": ["Our DFT code, r²SCAN single point with density of states (4 atoms, 11×11×11 k-mesh, 21×21×21 k-mesh for the density of states): 41 s on 4 vCPUs (Intel Xeon)."]}}